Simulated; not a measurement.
{"formula": "LaYMo2O8", "space_group": "I-4", "property": "magnetic ordering temperature, exchange couplings and magnons", "method": {"name": "r²SCAN+U (U = 2.7 eV on Mo) fit to collinear orders' energies, with a classical Monte Carlo", "program": "The DFT code and UppASD 6.0.2", "known_error": "On oxides and fluorides with a U it was mostly too low, and came within a quarter of the measured ordering temperature for 7 of 9 in our first test but only 1 of 11 in a second, where it gave 0.1 to 2 times the measured one, and it was far too high for a ferromagnetic iodide."}, "notes": ["These values belong to the calculated collinear order, which may well not be the real one, and another order would have others.", "The couplings are from the energies of collinear orders, with the relaxed crystal held. 15 runs were made, in cells of up to 24 atoms. The k-meshes have 32 to 75 points.", "The model leaves out anisotropy, which can hold a collinear order against a small gain.", "The Curie–Weiss temperature is much rougher than an ordering temperature, and can have the wrong sign where couplings compete.", "A coupling's neighbours are the number of such pairs that an atom of its first site has, on average.", "With the same couplings, quantum spins S would have mean-field and Curie–Weiss temperatures (S + 1)/S times as large as these classical ones.", "With a U the couplings and magnons may still be too strong. Classical spins order too low, which can hide that in the temperature.", "An element's sites are numbered as they come in the structure.", "The remaining notes are on the crystal's structure and ground state.", "The gap in r²SCAN+U may be too narrow, but a U on Mo or W can also open a gap in a crystal that is really a metal.", "r²SCAN+U can choose the wrong magnetic order, or give one to a crystal that really has none.", "A U can give moments to a compound with one d electron that really has none, as it does the metal SrVO₃, and VO₂, whose ions really pair."], "values": {"neel_temperature_K": null, "mean_field_temperature_K": null, "curie_weiss_temperature_K": 6.7, "model_keeps_the_order": false, "magnon_bandwidth_meV": null, "mean_spins_with_what_they_induce_μB": {"Mo1": 1.0, "Mo2": 1.0}, "chief_couplings": [{"pair": "Mo1–Mo2", "distance_Å": 3.88, "neighbours": 4, "spins": "25% opposed", "J_meV": 0.77}, {"pair": "Mo1–Mo2", "distance_Å": 6.57, "neighbours": 4, "spins": "75% opposed", "J_meV": -0.07}, {"pair": "Mo1–Mo1", "distance_Å": 5.3, "neighbours": 4, "spins": "half opposed", "J_meV": -0.17}, {"pair": "Mo1–Mo1", "distance_Å": 6.8, "neighbours": 8, "spins": "half opposed", "J_meV": 0.02}, {"pair": "Mo1–Mo1", "distance_Å": 7.5, "neighbours": 4, "spins": "opposed", "J_meV": -0.26}, {"pair": "Mo2–Mo2", "distance_Å": 5.3, "neighbours": 4, "spins": "half opposed", "J_meV": 0.1}, {"pair": "Mo2–Mo2", "distance_Å": 6.8, "neighbours": 8, "spins": "half opposed", "J_meV": 0.02}, {"pair": "Mo2–Mo2", "distance_Å": 7.5, "neighbours": 4, "spins": "opposed", "J_meV": -0.28}]}, "structure": {"cell": {"a": 5.304, "c": 11.351}, "sites": [["La", "2a", 0, 0, 0], ["Y", "2c", 0, 0.5, 0.25], ["Mo", "2b", 0, 0, 0.5], ["Mo", "2d", 0, 0.5, 0.75], ["O", "8g", 0.1529, 0.2577, 0.4166], ["O", "8g", 0.1742, 0.7509, 0.8281]], "relaxed_in": "r²SCAN+U (U = 2.7 eV on Mo)", "starting_structure": "a calculated one from the Alexandria database"}, "ground_state": {"method": "r²SCAN+U", "program": "dft", "energy_above_hull_meV_per_atom": 35, "magnetic_order": "antiferromagnetic"}, "notes_on_the_results": {"notes": ["They are fitted to E = −Σ J e·e over pairs of unit vectors, so a positive J favours parallel spins. There are 8 couplings, out to 7.5 Å, which take in those of longer bonds. The fit has no separate term for one bond within that reach, at 6.57 Å, so its coupling is either missing or taken in by others. The fit misses the energies by 0.00 meV per spin, where those energies span 3.3 meV per spin.", "All of one atom's couplings add up to: Mo1 +2.72, Mo2 +2.81 meV. In such a sum each counts as positive where it favours this order. In the model, parallel spins lie 0.52 meV per spin above this order, with the structure held.", "Cooled in UppASD, the model ends in a spiral or canted state, 0.11 meV per spin below this order. That gain is 7.6% of the cooled state's energy. In that state the Mo1–Mo2 pairs at 3.88 Å that are opposed in this order have a mean cosine of +0.31, and the Mo1–Mo2 pairs at 3.88 Å that are parallel in this order have a mean cosine of +0.77.", "In a classical Monte Carlo (UppASD) the cooled state orders at 5.8 K, against 12 K in mean field. Since that state isn't the collinear order that was calculated, neither of its temperatures is given as a value."]}, "run_times": {"this_property": ["r²SCAN+U single point, 10 runs (24 atoms, spin-polarised): from 14 s (36 k-points) to 21 s (32 k-points) on 16 vCPUs (AMD EPYC), summing to 2.9 min.", "r²SCAN+U single point, 5 runs (spin-polarised): from 12 s (12 atoms, 75 k-points) to 24 s (24 atoms, 36 k-points) on 4 vCPUs (AMD EPYC), summing to 1.7 min.", "UppASD, classical Heisenberg Monte Carlo temperature scan with the model's ground state (4 spins and 48 couplings per cell, supercells of some thousands of spins): 27 s on 16 vCPUs (Intel Xeon).", "Together these used 61 vCPU-minutes."]}}